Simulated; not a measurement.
{"formula": "Ru2Zn2P", "space_group": "P4/mbm", "property": "optical response and colour of a metal", "method": {"name": "r²SCAN", "program": "dft", "known_error": "In our tests on 21 metals, its reflectance near 633 nm missed the measured one by 4 percentage points in the median, but by 19 to 28 in copper, TiN and AuAl₂, and in an earlier test by 38 in VN."}, "notes": ["The spectrum is that of independent particles, without local fields or spin–orbit coupling. The free electrons' damping isn't calculated, but taken as 0.1 eV. The transitions between bands are smeared by 0.1 eV, and their lifetimes, which would smooth peaks and dips, are left out.", "A reflectance is a flat surface's at normal incidence, and the colour is that of its mirror reflection in daylight. They and ε are means over polarisations. The film is free-standing and has that mean ε, and the sunlight is AM1.5G. The sphere is far smaller than the wavelength, and a value for a range is a mean over photon energy. The dip is the lowest clear local minimum from 390 to 750 nm, and its place is only rough.", "The lowest plasmon is taken as the first energy at which ε₁ rises through zero with an ε₂ under 2, or under 5 if that zero is sharp. The strongest peak of energy loss can lie far higher. Over 8 eV ε₁ often grazes zero, so the plasmon can be many eV wide, and another zero could have counted. Its energy hasn't been tested against measurement."], "structure": {"cell": {"a": 5.951, "c": 4.067}, "sites": [["Ru", "4g", 0.1585, 0.6585, 0], ["Zn", "4h", 0.3498, 0.8498, 0.5], ["P", "2a", 0, 0, 0]], "relaxed_in": "r²SCAN", "starting_structure": "a calculated one from the Alexandria database"}, "values": {"unscreened_plasma_energy_of_free_electrons_eV": 4.01, "least_unscreened_plasma_energy_over_polarisations_eV": 2.47, "polarisation_of_plasmon_and_onset": "along c", "lowest_plasmon_eV": 16.41, "interband_onset_eV": null, "reflectance_percent": {"450 nm": 49, "550 nm": 44, "633 nm": 51, "650 nm": 53}, "permittivity_at_633_nm": {"ε1": 11, "ε2": 16}, "dip_in_reflectance": {"wavelength_nm": 520, "reflectance_percent": 44}, "interband_ε2": {"0.5 eV": 30, "0.75 eV": 26, "1 eV": 12, "1.25 eV": 9.3, "1.5 eV": 9.4, "2 eV": 16, "3 eV": 14, "5 eV": 10}, "colour_CIELAB": {"L*": 73, "a*": 6, "b*": -2, "C*": 6}, "sunlight_absorbed_by_an_opaque_piece_percent": 48, "daylight_through_a_10_nm_film_percent": 26, "width_of_hyperbolic_range_eV": 1.12, "absorption_of_a_small_sphere_in_water_um2_per_um3": {"400 to 700 nm": 16, "700 to 1350 nm": 3.5}, "mean_interband_ε2_from_800_to_2500_nm": 17}, "ground_state": {"method": "r²SCAN", "program": "dft", "energy_above_hull_meV_per_atom": 63, "magnetic_order": "none"}, "notes_on_the_results": {"notes": ["The free electrons' plasma energy is 4.01 eV (2.5 across c and 6.0 along c). The plasmon is given for light polarised along c, where the crystal conducts best. That polarisation's ε₁ first rises through zero at 2.19 eV, but with an ε₂ of 5.7 that is too damped to count as a plasmon. The lowest zero that is sharp, or has little loss, is the plasmon at 16.41 eV.", "Up to 8 eV, the mean ε₂ of the transitions between bands has local peaks of 39 at 0.6 eV and 19 at 2.6 eV. For light polarised along c, the ε₂ of the transitions between bands is already over 1 at 0.3 eV, the lowest energy that is looked at, so no onset is given. A clear window, in which it stays under 1 just above the plasmon, is looked for only where the plasmon lies under 5 eV.", "At 633 nm, by axis, ε is 19 + 22i across c and −3.7 + 5.1i along c.", "Between 0.5 and 5 eV, a small sphere of it in water absorbs with its most prominent peak at 2.00 eV, where its cross-section for each volume is 17 μm² per μm³ and ε is −3.0 + 5.1i for the polarisation that absorbs most. By 5 eV that cross-section has risen further, to 33. The sphere's plasmon needs ε₁ near −3.5 and a small ε₂.", "From 0.76 eV to 1.88 eV the crystal is hyperbolic: ε₁ is negative for one polarisation and positive for another, and in both larger in size than ε₂. The loss matters least at 1.44 eV, where ε is 21 + 10i across c and −17 + 7.9i along c. Its lower end is set by the positive ε₁, and just beyond it ε is 13 + 13i across c. Its upper end is set by the negative ε₁, and just beyond it ε is −5.0 + 5.2i along c."]}, "run_times": {"this_property": ["r²SCAN single point with independent-particle optics (10 atoms, 400 k-points, 200-point k-mesh for the optics, 129 bands, k·p interpolation between the k-points): 61 s on 4 vCPUs (AMD EPYC)."]}}